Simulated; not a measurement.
{"formula": "CaZn2AlSi", "space_group": "Imm2", "property": "optical response and colour of a metal", "method": {"name": "r²SCAN", "program": "dft", "known_error": "In our tests on 21 metals, its reflectance near 633 nm missed the measured one by 4 percentage points in the median, but by 19 to 28 in copper, TiN and AuAl₂, and in an earlier test by 38 in VN."}, "notes": ["The spectrum is that of independent particles, without local fields or spin–orbit coupling. The free electrons' damping isn't calculated, but taken as 0.1 eV. The transitions between bands are smeared by 0.1 eV, and their lifetimes, which would smooth peaks and dips, are left out.", "A reflectance is a flat surface's at normal incidence, and the colour is that of its mirror reflection in daylight. They and ε are means over polarisations. The film is free-standing and has that mean ε, and the sunlight is AM1.5G. The sphere is far smaller than the wavelength, and a value for a range is a mean over photon energy. The dip is the lowest clear local minimum from 390 to 750 nm, and its place is only rough.", "The lowest plasmon is taken as the first energy at which ε₁ rises through zero with an ε₂ under 2, or under 5 if that zero is sharp. The strongest peak of energy loss can lie far higher. Over 8 eV ε₁ often grazes zero, so the plasmon can be many eV wide, and another zero could have counted. Its energy hasn't been tested against measurement."], "structure": {"cell": {"a": 4.057, "b": 4.118, "c": 10.911}, "sites": [["Ca", "2a", 0, 0, 0], ["Zn", "2a", 0, 0, 0.3864], ["Zn", "2b", 0, 0.5, 0.7466], ["Al", "2b", 0, 0.5, 0.2489], ["Si", "2a", 0, 0, 0.6069]], "relaxed_in": "r²SCAN", "starting_structure": "a calculated one from the Alexandria database"}, "values": {"unscreened_plasma_energy_of_free_electrons_eV": 4.82, "least_unscreened_plasma_energy_over_polarisations_eV": 2.89, "polarisation_of_plasmon_and_onset": "along a", "lowest_plasmon_eV": 13.74, "interband_onset_eV": null, "reflectance_percent": {"450 nm": 61, "550 nm": 49, "633 nm": 46, "650 nm": 46}, "permittivity_at_633_nm": {"ε1": 12, "ε2": 20}, "dip_in_reflectance": {"wavelength_nm": 400, "reflectance_percent": 54}, "interband_ε2": {"0.5 eV": 23, "0.75 eV": 18, "1 eV": 8.9, "1.25 eV": 14, "1.5 eV": 12, "2 eV": 19, "3 eV": 20, "5 eV": 6.7}, "colour_CIELAB": {"L*": 76, "a*": 1, "b*": -10, "C*": 10}, "sunlight_absorbed_by_an_opaque_piece_percent": 46, "daylight_through_a_10_nm_film_percent": 20, "width_of_hyperbolic_range_eV": 0.49, "absorption_of_a_small_sphere_in_water_um2_per_um3": {"400 to 700 nm": 9.1, "700 to 1350 nm": 7.5}, "mean_interband_ε2_from_800_to_2500_nm": 15}, "ground_state": {"method": "r²SCAN", "program": "dft", "energy_above_hull_meV_per_atom": 0, "magnetic_order": "none"}, "notes_on_the_results": {"notes": ["The free electrons' plasma energy is 4.82 eV (5.6 along a, 5.5 along b and 2.9 along c). The plasmon is given for light polarised along a, where the crystal conducts best. That polarisation's ε₁ first rises through zero at 1.49 eV, but with an ε₂ of 9.9 that is too damped to count as a plasmon. The lowest zero that is sharp, or has little loss, is the plasmon at 13.74 eV.", "Up to 8 eV, the mean ε₂ of the transitions between bands has local peaks of 27 at 0.6 eV, 17 at 1.4 eV and 32 at 2.6 eV. For light polarised along a, the ε₂ of the transitions between bands is already over 1 at 0.3 eV, the lowest energy that is looked at, so no onset is given. A clear window, in which it stays under 1 just above the plasmon, is looked for only where the plasmon lies under 5 eV.", "At 633 nm, by axis, ε is 8.3 + 12i along a, 11 + 13i along b and 17 + 34i along c. Depending on the polarisation, it reflects 40% along a, 41% along b and 58% along c, a contrast of 18 points.", "Between 0.5 and 5 eV, a small sphere of it in water absorbs with its most prominent peak at 1.51 eV, where its cross-section for each volume is 12 μm² per μm³ and ε is −0.74 + 8.4i for the polarisation that absorbs most. By 5 eV that cross-section has risen further, to 68. The sphere's plasmon needs ε₁ near −3.5 and a small ε₂.", "From 0.66 eV to 1.15 eV the crystal is hyperbolic: ε₁ is negative for one polarisation and positive for another, and in both larger in size than ε₂. The loss matters least at 0.92 eV, where ε is −28 + 16i along a, −30 + 18i along b and 23 + 6.4i along c. Its lower end is set by the positive ε₁, and just beyond it ε is 8.7 + 9.1i along c. Its upper end is set by the negative ε₁, and just beyond it ε is −9.9 + 10i along a."]}, "run_times": {"this_property": ["r²SCAN single point with independent-particle optics (5 atoms, 768 k-points, 33 empty bands, k·p interpolation between the k-points): 11 min on 4 vCPUs (AMD EPYC)."]}}